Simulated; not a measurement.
{"formula": "SnWO4", "space_group": "Pnna", "property": "orbital make-up of the electronic states", "method": {"name": "r²SCAN, with Löwdin's projections of the states", "program": "our DFT code", "known_error": "In our tests on 61 crystals, our DFT code and VASP agreed within 0.05 eV on a centre and 1 point on a share nine times in ten, but another choice of orbitals often changes a share by 10 to 60% of itself, and typically moves a centre by 0.1 eV, or by 0.3 for an early metal's d and 0.7 for a metal's p."}, "notes": ["Our DFT code projects the states on free atoms' orbitals, made orthogonal by Löwdin's method, and our own script averages over energy, so counts and shares are approximate.", "A shell's centre is the mean energy of the middle 80% of its filled states, over all its element's atoms, and its marks are the means around their 10% and 90% points. Its count includes its share of the bonds, so a formally empty shell has one too.", "What a shell has below the lowest energy that is counted, as in the 2s bands of N, O and F, is left out, so its count can be short.", "Energies are from the valence-band top, and states are counted down to −12 eV, or −17 for Sn 5s. A shell may have gaps between its marks, so its centre is a mean and needn't be a level. Weight in a distant band can pull a mark far out, and the centre too.", "The shares of the highest filled and the lowest empty state are means over any states that are degenerate with them. Those within 0.3 eV can differ, since a flatter band nearby can outweigh that state.", "The rest of the states lies in shells that aren't named, such as most elements' outer s, or in no orbital, as between the atoms. Most metals' empty p shells aren't projected on, so their neighbours' counts and shares take in part of that weight.", "These states are calculated without spin–orbit coupling, which would split Sn 5p and W 5d.", "The remaining notes are on the crystal's structure and ground state.", "The gap in r²SCAN is typically 20 to 30% too narrow, by our tests."], "values": {"filled_shells": {"Sn 5s": {"electrons_per_atom": 1.7, "centre_eV": -3.61, "lower_mark_eV": -7.7, "upper_mark_eV": -0.2}, "Sn 5p": {"electrons_per_atom": 1.0, "centre_eV": -3.47, "lower_mark_eV": -6.5, "upper_mark_eV": -0.5}, "W 5d": {"electrons_per_atom": 3.1, "centre_eV": -5.66, "lower_mark_eV": -7.5, "upper_mark_eV": -3.2}, "O 2p": {"electrons_per_atom": 4.9, "centre_eV": -4.03, "lower_mark_eV": -6.9, "upper_mark_eV": -1.9}}, "shares_within_0.3_eV_of_the_valence_band_top_percent": {"Sn 5s": 41, "O 2p": 40, "Sn 5p": 12, "W 5d": 6, "the rest": 2}, "shares_within_0.3_eV_of_the_conduction_band_bottom_percent": {"W 5d": 71, "O 2p": 23, "Sn 5p": 2, "the rest": 3}, "shares_of_the_highest_filled_state_percent": {"Sn 5s": 43, "O 2p": 39, "Sn 5p": 10, "W 5d": 6, "the rest": 2}, "shares_of_the_lowest_empty_state_percent": {"W 5d": 72, "O 2p": 24, "Sn 5p": 2, "the rest": 2}}, "structure": {"cell": {"a": 5.629, "b": 11.713, "c": 5.017}, "sites": [["Sn", "4c", 0.25, 0, 0.2132], ["W", "4d", 0.6616, 0.25, 0.25], ["O", "8e", 0.0965, 0.1049, 0.8988], ["O", "8e", 0.1311, 0.7036, 0.999]], "relaxed_in": "r²SCAN", "starting_structure": "a measured one from the Crystallography Open Database"}, "ground_state": {"method": "r²SCAN", "program": "our DFT code", "energy_above_hull_meV_per_atom": 2, "magnetic_order": "none"}, "run_times": {"this_property": ["Our DFT code, r²SCAN single point with density of states (24 atoms, 75 k-points, 550-point k-mesh for the density of states): 30 s on 16 vCPUs (AMD EPYC)."]}}